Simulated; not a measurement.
{"formula": "PdIrF6", "space_group": "P-31c", "property": "orbital make-up of the electronic states", "method": {"name": "r²SCAN, with Löwdin's projections of the states", "program": "our DFT code", "known_error": "In our tests on 61 crystals, our DFT code and VASP agreed within 0.05 eV on a centre and 1 point on a share nine times in ten, but another choice of orbitals often changes a share by 10 to 60% of itself, and typically moves a centre by 0.1 eV, or by 0.3 for an early metal's d and 0.7 for a metal's p."}, "notes": ["Our DFT code projects the states on free atoms' orbitals, made orthogonal by Löwdin's method, and our own script averages over energy, so counts and shares are approximate.", "A shell's centre is the mean energy of the middle 80% of its filled states, over all its element's atoms, and its marks are the means around their 10% and 90% points. Its count includes its share of the bonds, so a formally empty shell has one too.", "What a shell has below the lowest energy that is counted, as in the 2s bands of N, O and F, is left out, so its count can be short.", "Energies are from the valence-band top, and states are counted down to −12 eV. A shell may have gaps between its marks, so its centre is a mean and needn't be a level. Weight in a distant band can pull a mark far out, and the centre too.", "The shares of the highest filled and the lowest empty state are means over any states that are degenerate with them. Those within 0.3 eV can differ, since a flatter band nearby can outweigh that state.", "The rest of the states lies in shells that aren't named, such as most elements' outer s, or in no orbital, as between the atoms. Most metals' empty p shells aren't projected on, so their neighbours' counts and shares take in part of that weight.", "These states are calculated without spin–orbit coupling, which would split Ir 5d, and could mix or swap the make-up of the band edges.", "The remaining notes are on the crystal's structure and ground state.", "The ground state's band edges weren't searched for again with spin–orbit coupling, so its gap with that may be too wide. The ground state's two gaps alone don't show whether spin–orbit coupling has inverted the bands.", "With spin–orbit coupling a gap in r²SCAN is usually too narrow, unless the bands are inverted, so it needn't be nearer the real one than the gap without.", "The magnetic orders were compared without spin–orbit coupling, which is strong on Ir, and can change which is lowest.", "r²SCAN can choose the wrong magnetic order, or give one to a crystal that really has none."], "caution": "The crystal's structure or ground state is in some doubt; see the notes after the results.", "values": {"filled_shells": {"Pd 4d": {"electrons_per_atom": 8.3, "centre_eV": -2.16, "lower_mark_eV": -5.6, "upper_mark_eV": -1.0}, "Ir 5d": {"electrons_per_atom": 6.4, "centre_eV": -3.36, "lower_mark_eV": -7.5, "upper_mark_eV": -0.2}, "F 2p": {"electrons_per_atom": 5.5, "centre_eV": -4.87, "lower_mark_eV": -7.1, "upper_mark_eV": -2.5}}, "shares_within_0.3_eV_of_the_valence_band_top_percent": {"Ir 5d": 56, "F 2p": 32, "Pd 4d": 10, "the rest": 2}, "shares_within_0.3_eV_of_the_conduction_band_bottom_percent": {"Ir 5d": 67, "F 2p": 29, "Pd 4d": 3, "the rest": 1}, "shares_of_the_highest_filled_state_percent": {"Ir 5d": 50, "F 2p": 35, "Pd 4d": 13, "the rest": 2}, "shares_of_the_lowest_empty_state_percent": {"Ir 5d": 68, "F 2p": 27, "Pd 4d": 3, "the rest": 2}}, "structure": {"cell": {"a": 4.992, "c": 9.583}, "sites": [["Pd", "2c", "1/3", "2/3", 0.25], ["Ir", "2b", 0, 0, 0], ["F", "12i", 0.0177, 0.3242, 0.6184]], "relaxed_in": "r²SCAN", "starting_structure": "a calculated one from the Alexandria database"}, "ground_state": {"method": "r²SCAN", "program": "our DFT code", "energy_above_hull_meV_per_atom": 5, "magnetic_order": "antiferromagnetic", "kind_of_order_is_decided_in_this_method": false}, "notes_on_the_results": {"notes": ["The remaining notes are on the crystal's structure and ground state.", "The crystal lies 5 meV per atom above another structure of this formula, one from OQMD in space group R-3.", "The magnetic order is undecided, since a last start reached a state below the one that is given, and no other orders were tried there.", "Relaxed from the opposed order's symmetrised structure, with the net moment held at 6 μB in the primitive cell, the crystal reaches a state with parallel spins that lies 6.0 meV per Pd or Ir atom below the state that is given, with a gap of about 0.5 eV.", "In its magnetic order, a distortion strains the crystal by up to 0.6% and shifts atoms by up to 0.03 Å, which is averaged out in the structure that is given.", "Without a U, the gap in r²SCAN of a compound with moments on an open d shell can be several times too narrow."]}, "run_times": {"this_property": ["Our DFT code, r²SCAN single point with density of states (32 atoms, 72 k-points, 462-point k-mesh for the density of states, spin-polarised): 3.2 min on 16 vCPUs (AMD EPYC)."]}}